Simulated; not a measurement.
{"material": "ZrO2 with Si on 6.25% of the cation sites, as a (111) film at -3% biaxial strain", "wanted": "its permittivity, stiffness and piezoelectric constants", "series": ["Fluorite oxides with 2 Si on cation sites, in a cell of 32 formula units, as a (111) film at -3% strain: the host changes", "ZrO2 with 2 Si on cation sites, in a cell of 32 formula units, as a (111) film: the strain changes", "ZrO2 with 2 X on cation sites, in a cell of 32 formula units, as a (111) film at -3% strain: the element X changes"], "method": "Plane-wave PAW DFT in our DFT code, at 0 K, in a neutral periodic cell of 32 formula units, Zr30Si2O64, with a smooth cutoff centred at 570 eV (510 in HSE06). Structures were searched with the learned potential PET-MAD, and relaxed on the forces of r²SCAN+rVV10. The cations are in one fixed quasi-random arrangement. The search for the tetragonal phase leans against forms in which Hf and Zr lose their eighth bond, so such a form can lie lower. The film is a bulk cell with no surfaces, whose plane is held at this strain from the same composition's stress-free polar phase (positive is tensile). It can stretch and shear out of that plane. The other phases are clamped to that plane, each in the lowest of the orientations that fit it best. One that wasn't found may last in an orientation that fits less well. Values in r²SCAN, PBEsol and LDA are each relaxed again in that functional, on its own lattice. Gaps are between the last filled and the first empty level on four k-points that include Γ, after a search for lower electronic states, and HSE06's are on the r²SCAN+rVV10 structures. Optical permittivities and Born charges are by perturbation theory, on k-points that our DFT code refines. The ions' harmonic response, the stiffness and the Berry phases are by finite differences on the k-point (¼, ¼, ¼).", "definitions": "Permittivities are relative and at fixed strain, stiffnesses are at fixed field, and piezoelectric constants are the proper ones. All are those of one domain, with no part from moving walls, hopping defects or a change of phase. Axes 1, 2 and 3 are x, y and z, which lie along or near each cell's a, b and c. In the polar phase a is the long axis, and c points along the polarisation as counted from the fluorite structure. The tetragonal phase has a cell like the fluorite's, and its fourfold axis is that of its largest shift, which is usually a. d33f is along the normal of the film, with the plane across it clamped. A mean is a third of the trace. Stiffnesses are the slopes of the stress in the strained state, and C13 is that of σ3. The effective polar frequency is that at which one vibration with all the Born charges' strength would give the ions' part of the permittivity. The shifts are means along axis 3, for a field or a strain along it, and linearity is tested only there. Coordinations are Hoppe's effective ones.", "known_errors": ["Mean errors of r²SCAN+rVV10 against measurements at room temperature, with marks that were set beforehand: monoclinic and polar fluorites' static permittivity, 17% on 4 values (mark 25%); bulk yttria-stabilised zirconia's static permittivity, 21% on 4 values (mark 20%) and 44% on 1 change with doping, which misses; doped tetragonal and cubic films' static permittivity, 41% on 6 values (mark 25%), which misses; yttria-stabilised zirconia's optical permittivity, 9% on 1 value (mark 10%).", "For HfO2 and its alloys alone, the sizes were off by these amounts: static permittivity −31 to +145% (8 values).", "For ZrO2 and its alloys alone, the sizes were off by these amounts: static permittivity −11 to +27% (6 values); optical permittivity +9% (1 value).", "Laboratories differ by up to about half on these permittivities. Stiffnesses, piezoelectric constants, strained films and uncompensated vacancies weren't checked against measurements.", "Against denser k-meshes, in one or two doped cells, the semilocal permittivities, stiffnesses and e33 moved by 0.2% at most, and the shears' e by under 2%, but the one k-point splits tetragonal HfO2's two equal principal values by up to 6%.", "In 16 polar cells VASP, along our DFT code's patterns of shifts, differed on average by 2.9% in the ions' part of ε33, 3.7% in e33 and 0.6% in C33.", "In 3 doped hafnias, the standard deviation between two or three quasi-random arrangements was 0 to 2% in the monoclinic phase's mean static permittivity, 1 to 5% in the polar one's, 18 to 39% in the tetragonal one's and 7 to 43% in e33.", "In 5 doped zirconias, the standard deviation between two or three quasi-random arrangements was 0 to 1% in the monoclinic phase's mean static permittivity, 1 to 10% in the polar one's, 2 to 7% in the tetragonal one's and 3 to 32% in e33."], "doubts": ["Some of these results are doubtful; see the notes after them."], "phases": {"polar orthorhombic (Pca2₁)": {"not_found": "It relaxed to a structure nearer to the tetragonal phase. It ended 0.25 Å rms from the pure tetragonal phase, with 0 atoms over 0.7 Å from its sites, and 7% of the way to the monoclinic phase."}, "tetragonal (P4₂/nmc)": {"orientation": "It has its fourfold axis at about 55° to the film's normal.", "mean_static_permittivity": {"r²SCAN+rVV10": 31.4, "r²SCAN": 30.6, "PBEsol": 31.8, "LDA": 32.7}, "static_permittivity_normal_to_the_film": {"r²SCAN+rVV10": 34.3, "r²SCAN": 31.2, "PBEsol": 33.7, "LDA": 38.5}, "static_permittivity's_principal_values": {"r²SCAN+rVV10": [19.2, 32.1, 42.8], "r²SCAN": [19.2, 34.0, 38.4], "PBEsol": [20.4, 34.1, 40.8], "LDA": [20.3, 30.9, 46.8]}, "mean_optical_permittivity": {"r²SCAN+rVV10": 4.94, "r²SCAN": 4.9, "PBEsol": 5.38, "LDA": 5.38}, "gap_eV": {"r²SCAN+rVV10": 4.55, "r²SCAN": 4.58, "PBEsol": 4.04, "LDA": 4.02, "HSE06": 5.68}, "lattice_constants_A": {"r²SCAN+rVV10": [5.244, 5.047, 5.052], "r²SCAN": [5.276, 5.06, 5.065], "PBEsol": [5.231, 5.039, 5.045], "LDA": [5.16, 4.999, 5.004]}, "share_of_Hf_and_Zr_with_eight_bonds_of_those_that_vacancies_allow": {"r²SCAN+rVV10": 0.6, "r²SCAN": 0.6, "PBEsol": 0.6, "LDA": 0.73}, "what_explains_them_in_r²SCAN+rVV10": {"angles_deg": [86.7, 87.4, 87.3], "volume_per_cation_site_A3": 33.31, "density_g_per_cm3": 5.947, "by_element": {"Si": {"coordination": 4.0, "bond_A": 1.668, "bader_charge_e": 3.31, "mean_born_charge_e": 3.91, "shift_against_O_pm_per_MV_per_cm": 0.72}, "Zr": {"coordination": 6.4, "bond_A": 2.133, "bader_charge_e": 2.69, "mean_born_charge_e": 5.35, "shift_against_O_pm_per_MV_per_cm": 1.25}, "O": {"coordination": 3.0, "bond_A": 2.073, "bader_charge_e": -1.36, "mean_born_charge_e": -2.63}}, "mean_stress_in_the_plane_GPa": -2.9, "anions'_mean_tetragonal_shift_along_a_b_c_A": [0.31, 0.0, 0.09], "effective_polar_frequency_per_cm": 266, "ions'_part_of_the_permittivity_33": {"linear": 29.6, "between fields of ±1 MV/cm": 29.9}}}, "monoclinic (P2₁/c)": {"not_found": "It relaxed to a structure nearer to the tetragonal phase. It ended 0.30 Å rms from the pure tetragonal phase, with 4 atoms over 0.7 Å from its sites, and 12% of the way to the monoclinic phase."}}, "changes": {"from": "ZrO2 with Si on 6.25% of the cation sites, as a (111) film at 0% biaxial strain", "the tetragonal phase's static permittivity normal to the film, with its fourfold axis at about 55° to the film's normal": {"r²SCAN+rVV10": -5.9, "r²SCAN": -16.4, "PBEsol": -4.1, "LDA": 6.5, "methods_agree_on_the_sign": "no"}}, "r²SCAN+rVV10_structure_of_the_tetragonal_phase": {"cell_A": [[10.48, 0.295, 0.281], [0.186, 10.089, 0.281], [0.186, 0.295, 10.099]], "fractional_positions": {"Si": "0.9953 0.9846 0.9925; 0.2523 0.5132 0.2576", "Zr": "0.0016 0.0036 0.4857; 0.9885 0.2276 0.2247; 0.9976 0.2361 0.7483; 0.9891 0.4827 0.9938; 0.9921 0.4935 0.4894; 0.9965 0.7477 0.2490; 0.0108 0.7488 0.7546; 0.2585 0.0151 0.2564; 0.2555 0.0043 0.7608; 0.2591 0.2702 0.0255; 0.2500 0.2617 0.5018; 0.2461 0.4942 0.7645; 0.2511 0.7501 0.0012; 0.2369 0.7490 0.4955; 0.4882 0.9957 0.9966; 0.4900 0.9833 0.4993; 0.5117 0.2446 0.2580; 0.4932 0.2478 0.7459; 0.5045 0.5093 0.9903; 0.4976 0.4909 0.4918; 0.4942 0.7419 0.2447; 0.4857 0.7383 0.7307; 0.7432 0.9885 0.2599; 0.7500 0.0069 0.7584; 0.7360 0.2532 0.9921; 0.7545 0.2500 0.5042; 0.7595 0.5022 0.2535; 0.7577 0.5145 0.7509; 0.7535 0.7559 0.0055; 0.7620 0.7595 0.5195", "O": "0.1527 0.1292 0.1301; 0.1041 0.1488 0.3803; 0.1525 0.1278 0.6358; 0.0756 0.0799 0.8819; 0.0950 0.3686 0.1201; 0.1720 0.4179 0.3682; 0.0952 0.3700 0.6143; 0.1436 0.3491 0.8699; 0.1698 0.6279 0.1669; 0.0817 0.6564 0.4112; 0.1506 0.6291 0.6495; 0.1082 0.6120 0.9021; 0.0779 0.8699 0.0832; 0.1395 0.8858 0.3481; 0.0971 0.8687 0.6007; 0.1660 0.8414 0.8390; 0.4034 0.1436 0.1306; 0.3522 0.1149 0.3875; 0.4037 0.1184 0.6342; 0.3357 0.1247 0.8886; 0.3343 0.4145 0.1532; 0.4133 0.3483 0.4001; 0.3440 0.3709 0.6393; 0.3957 0.3733 0.8933; 0.4163 0.6582 0.0925; 0.3383 0.6060 0.3489; 0.3931 0.6274 0.5997; 0.3539 0.6218 0.8614; 0.3338 0.8926 0.1166; 0.3904 0.8605 0.3760; 0.3457 0.8733 0.6220; 0.4055 0.8726 0.8716; 0.6599 0.1283 0.1364; 0.6033 0.1099 0.3844; 0.6513 0.1293 0.6344; 0.5889 0.1386 0.8890; 0.5878 0.3695 0.1137; 0.6588 0.3592 0.3612; 0.5964 0.3685 0.6157; 0.6444 0.3879 0.8657; 0.6583 0.6146 0.1119; 0.5930 0.6033 0.3535; 0.6438 0.6214 0.6122; 0.6072 0.6391 0.8630; 0.5893 0.8832 0.1383; 0.6404 0.8587 0.3872; 0.6038 0.8764 0.6379; 0.6547 0.8945 0.8966; 0.9134 0.0833 0.0970; 0.8519 0.1245 0.3569; 0.9036 0.1269 0.6109; 0.8344 0.1495 0.8501; 0.8443 0.3542 0.1196; 0.9119 0.3731 0.3615; 0.8439 0.3794 0.6160; 0.8955 0.3829 0.8626; 0.9138 0.6052 0.1336; 0.8422 0.6252 0.3785; 0.9020 0.6245 0.6282; 0.8573 0.6373 0.8742; 0.8314 0.8396 0.1577; 0.8937 0.8760 0.3887; 0.8546 0.8704 0.6505; 0.9093 0.8918 0.9013"}}, "notes_on_the_results": {"doubts": ["In every method the tetragonal cell has distorted with the cell's own period, and only 60 to 73% of the Hf and Zr that could have eight bonds keep them. That can halve its permittivity."]}, "run_times": ["one phase's search with PET-MAD, and its r²SCAN+rVV10 relaxations in our DFT code, 6 runs (96 atoms): 314 to 563 s each on 4 vCPUs (AMD EPYC).", "one phase's r²SCAN+rVV10 relaxations in our DFT code as a clamped film, with starts and steps from PET-MAD, 3 runs (96 atoms): 212 to 935 s each on 8 vCPUs (AMD EPYC, Intel Xeon).", "r²SCAN+rVV10 relaxations and responses to fields and strains, for 1 phase, in our DFT code (96 atoms): 1,048 s on 16 vCPUs (Intel Xeon 6975P-C).", "the phases relaxed again in r²SCAN, in our DFT code, with steps from PET-MAD (96 atoms): 78 s on 8 vCPUs (AMD EPYC).", "r²SCAN relaxations and responses to fields and strains, for 1 phase, in our DFT code (96 atoms): 480 s on 16 vCPUs (Intel Xeon 6975P-C).", "the phases relaxed again in PBEsol, in our DFT code, with steps from PET-MAD (96 atoms): 57 s on 8 vCPUs (AMD EPYC).", "PBEsol relaxations and responses to fields and strains, for 1 phase, in our DFT code (96 atoms): 346 s on 16 vCPUs (Intel Xeon).", "the phases relaxed again in LDA, in our DFT code, with steps from PET-MAD (96 atoms): 62 s on 8 vCPUs (AMD EPYC).", "LDA relaxations and responses to fields and strains, for 1 phase, in our DFT code (96 atoms): 314 s on 16 vCPUs (AMD EPYC).", "HSE06 single points in our DFT code, with a search for lower electronic states (96 atoms): 394 s on 16 vCPUs (AMD EPYC 9755)."]}